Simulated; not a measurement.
{"material": "amorphous SiO₂/largely crystalline HfO₂ with an oxide layer of 75% P and 25% Ba", "family": "dipole layers between amorphous silica and largely crystalline hafnia", "design": {"dopant": "P", "codopant": "Ba", "share": 25}, "added_cations_1e14_per_cm2": {"Ba": 1.81, "P": 5.44}, "method": "Learned potentials made this structure. NEP89 quenched the two films, and PET-MAD relaxed them, and then, with every mass set to 25 u, melted the middle of the stack at 5000 K, held it at 3200 K for 4.5 ps, cooled it to 1400 K in 9 ps and then to 100 K, and relaxed it. r²SCAN at 500 eV (PAW, Γ point, dipole correction) then relaxed it for up to 12 steps, towards 0.12 eV/Å. Atoms tagged 0 stayed where the potentials put them, and those tagged 2 moved as one body. The undoped stacks' and crystalline oxides' values were calculated beforehand in the DFT code, with the same PAW files. A threshold shift is the vacuum step of a blank, which is the same stack with a layer of HfO₂, less this stack's. In trials with P alone, no chain of bonds joined the silica to the hafnia in 3 of 16 cells. The shift of such a cell is that of two separate faces with the oxide between them, and not of a bonded gate stack.", "check_against_measurements": "This method missed its check: for six elements, differences between mean shifts were 0.32 V off, where 0.25 was allowed and predicting no change gives 0.44. That supports a large change's direction, and not its size. The other quantities are unchecked. No measured shift was compared for Ba. No measured shift was compared for P.", "limits": "There is no silicon channel, gate metal or fixed charge, and the layer was put at the interface by hand. The potentials have no explicit long-range electrostatics. PET-MAD's energies favour large dipoles more than r²SCAN's do, so it probably exaggerates differences between layers. The slab's free faces can set its gap. The melt's height is fixed by an assumed volume for each oxide, which the added thickness mostly repeats.", "note": "This is one small glass. Its step scatters from glass to glass by 0.6 to 1.2 V, depending on the layer, so only the mean of many is a prediction. A state's shares are as the DFT code divides it among the atoms, and another division would give other shares.", "zero_of_the_shifts": "The blank only adds HfO₂ to HfO₂, which should shift nothing, yet its vacuum step lies 0.26 ± 0.05 V from that of the stack with no layer, for an unknown cause. So the zero of these shifts is unsure by about that much, and those from the blank were mostly more negative than the measured ones.", "threshold_shift_of_all_cells_V": {"mean": -0.817, "standard_error": 0.097, "cells": 127, "mean_from_the_stack_with_no_layer": -0.553}, "r2SCAN": {"vacuum_step_hafnia_less_silica_eV": 0.54, "slab_gap_eV": 3.656, "highest_filled_state_shares": {"Si": 0.0, "O": 0.96, "Hf": 0.04, "Ba": 0.0, "P": 0.0}, "lowest_empty_state_shares": {"Si": 0.31, "O": 0.68, "Hf": 0.0, "Ba": 0.01, "P": 0.0}, "threshold_shift_V": -2.068, "largest_force_left_eV_per_angstrom": 0.085, "dopants": {"Ba": {"effective_coordination_number": 4.91, "oxygen_bond_angstrom": 2.722, "share_of_its_oxygens_on_Si": 0.38, "share_of_its_oxygens_on_Hf": 0.54}, "P": {"effective_coordination_number": 3.94, "oxygen_bond_angstrom": 1.538, "share_of_its_oxygens_on_Si": 0.09, "share_of_its_oxygens_on_Hf": 0.78}}, "Si_O_Si_bridges": 46, "oxygens_on_one_Si": 4, "O_O_bonds": 0}, "structure_from_the_learned_potentials": {"cell_angstrom": [10.5, 10.5, 30.0], "elements": "Si O O O O O O O O O Si O Si O O Si Si Si O O O O Si O O O O O Si O O Si O O O Si Si O O O O O O O O Si O Si O O Si Si Si O Si Si Si Si O O Si O O Si O O O Si O O Si O O O Hf Hf Hf O O Hf Hf O O O O Hf O O O Hf O O Hf O O O Hf O O Hf Hf Hf O Hf O O O O Hf O Hf O O O Hf Hf O O O O Hf O Hf O Hf O O O O Hf O O O O O O O Hf O O O O Hf Hf Ba O Ba P O O O O P O O O O O O O O O P P O O P P O", "tags": "1011111110001011000010010010010011111100010010001011111110001100110001112112111111112222111212121212212112212222211121222121221212221121112112221111111111111111111111111", "positions_angstrom": [[7.068, 4.299, 11.298], [1.604, 3.578, 8.522], [9.138, 1.612, 9.373], [10.127, 3.714, 10.349], [8.149, 5.361, 11.76], [8.096, 9.754, 9.823], [7.36, 10.331, 12.381], [6.298, 4.673, 9.916], [5.585, 9.291, 10.521], [5.848, 6.997, 8.884], [1.526, 3.075, 6.988], [8.261, 9.441, 5.257], [9.253, 2.438, 10.711], [1.726, 1.472, 6.923], [9.849, 7.137, 11.714], [10.032, 7.044, 10.082], [8.939, 3.014, 5.903], [4.393, 4.19, 6.93], [9.164, 0.213, 7.38], [5.529, 4.785, 5.872], [4.076, 0.814, 10.326], [5.599, 0.946, 6.086], [9.341, 0.075, 5.763], [0.919, 10.136, 12.742], [7.541, 5.536, 7.442], [2.897, 3.779, 6.325], [4.618, 1.987, 12.753], [0.413, 10.182, 5.501], [8.28, 0.438, 8.701], [5.587, 3.174, 14.808], [4.138, 5.215, 8.163], [7.196, 8.347, 5.889], [0.407, 5.907, 9.314], [7.259, 7.836, 11.659], [1.115, 0.257, 10.101], [0.968, 0.799, 11.602], [1.502, 9.36, 9.346], [3.656, 4.482, 13.051], [1.435, 9.415, 7.741], [3.192, 10.084, 5.853], [8.231, 4.339, 5.2], [10.051, 1.569, 11.848], [5.116, 2.912, 7.626], [6.744, 0.899, 8.416], [8.542, 6.879, 9.485], [7.1, 5.345, 5.882], [7.702, 2.66, 6.927], [7.386, 6.855, 8.385], [3.0, 8.962, 9.859], [7.171, 6.848, 5.202], [0.911, 4.442, 9.731], [5.087, 5.668, 9.417], [3.722, 1.91, 11.393], [7.793, 2.859, 11.239], [4.355, 9.866, 9.669], [8.369, 6.849, 12.361], [7.126, 9.413, 11.122], [1.708, 10.411, 6.484], [7.702, 8.119, 7.419], [9.097, 1.572, 5.112], [4.947, 3.455, 13.346], [3.949, 3.353, 10.69], [4.488, 10.1, 8.082], [6.295, 1.896, 7.224], [0.327, 8.382, 9.761], [2.186, 1.8, 11.894], [5.653, 8.899, 5.907], [4.717, 10.113, 6.472], [10.487, 3.394, 6.414], [1.833, 4.742, 11.042], [3.37, 4.681, 11.432], [4.186, 5.938, 10.773], [4.671, 5.971, 24.888], [0.645, 5.772, 21.207], [6.122, 5.457, 19.323], [6.11, 9.474, 23.362], [0.372, 8.592, 16.916], [7.502, 3.981, 19.783], [2.977, 6.302, 20.507], [4.995, 0.059, 19.759], [4.548, 7.606, 20.854], [2.393, 0.264, 14.676], [3.413, 9.188, 20.039], [5.796, 5.993, 21.264], [2.23, 5.973, 24.837], [0.86, 2.473, 23.356], [9.922, 9.472, 24.888], [4.995, 0.724, 23.07], [5.818, 5.491, 15.68], [1.698, 10.062, 19.589], [5.672, 9.337, 21.205], [10.244, 7.723, 23.074], [3.434, 0.244, 16.414], [4.996, 7.722, 23.075], [1.136, 6.018, 18.86], [10.246, 4.224, 23.072], [7.841, 6.562, 16.003], [2.23, 2.473, 24.83], [0.621, 1.203, 18.803], [8.776, 4.221, 24.465], [6.113, 2.472, 23.366], [9.082, 4.445, 20.972], [9.922, 5.972, 24.888], [9.703, 8.115, 20.718], [4.911, 9.755, 15.348], [4.995, 4.221, 23.074], [2.271, 0.72, 22.874], [2.792, 8.576, 13.445], [0.861, 5.974, 23.362], [2.23, 9.476, 24.835], [3.523, 4.22, 24.462], [7.48, 2.475, 24.844], [7.523, 4.218, 22.881], [9.807, 2.431, 16.902], [3.156, 3.109, 18.492], [8.613, 3.886, 17.92], [7.523, 0.728, 22.881], [4.63, 4.26, 18.833], [7.522, 7.722, 22.88], [4.67, 9.472, 24.886], [3.524, 0.721, 24.46], [9.311, 2.458, 21.446], [6.11, 5.971, 23.364], [8.702, 6.437, 20.614], [3.524, 7.721, 24.463], [7.48, 9.476, 24.835], [3.336, 1.207, 19.424], [2.273, 4.224, 22.876], [8.622, 1.403, 18.736], [8.775, 7.722, 24.464], [9.924, 2.471, 24.885], [10.244, 0.722, 23.07], [2.152, 9.72, 17.49], [3.521, 2.09, 16.798], [4.671, 2.47, 24.888], [8.54, 9.627, 20.627], [2.075, 3.984, 20.044], [8.152, 1.056, 20.779], [7.48, 5.974, 24.837], [7.224, 10.456, 16.143], [0.684, 8.988, 14.861], [2.273, 7.722, 22.88], [0.86, 9.473, 23.36], [8.776, 0.722, 24.464], [8.836, 0.514, 14.325], [7.586, 5.722, 17.828], [5.114, 7.578, 13.63], [1.772, 9.542, 13.951], [7.934, 4.376, 15.389], [6.051, 4.283, 12.535], [1.973, 4.346, 17.238], [0.256, 8.612, 18.971], [1.008, 5.511, 17.344], [9.144, 7.879, 16.488], [6.557, 3.319, 17.086], [0.798, 9.425, 21.259], [9.935, 10.482, 16.969], [6.374, 8.054, 16.296], [5.27, 10.03, 17.706], [6.23, 1.427, 20.455], [8.068, 6.93, 13.936], [9.968, 4.029, 19.305], [1.776, 5.456, 20.2], [6.455, 4.09, 15.788], [1.395, 6.793, 16.608], [10.066, 5.189, 16.959], [6.07, 9.558, 16.396], [9.897, 1.229, 17.858], [5.354, 7.295, 19.122]]}, "structure_after_r2SCAN": {"cell_angstrom": [10.5, 10.5, 30.0], "elements": "Si O O O O O O O O O Si O Si O O Si Si Si O O O O Si O O O O O Si O O Si O O O Si Si O O O O O O O O Si O Si O O Si Si Si O Si Si Si Si O O Si O O Si O O O Si O O Si O O O Hf Hf Hf O O Hf Hf O O O O Hf O O O Hf O O Hf O O O Hf O O Hf Hf Hf O Hf O O O O Hf O Hf O O O Hf Hf O O O O Hf O Hf O Hf O O O O Hf O O O O O O O Hf O O O O Hf Hf Ba O Ba P O O O O P O O O O O O O O O P P O O P P O", "tags": "1011111110001011000010010010010011111100010010001011111110001100110001112112111111112222111212121212212112212222211121222121221212221121112112221111111111111111111111111", "positions_angstrom": [[7.002, 4.298, 11.309], [1.604, 3.578, 8.522], [9.094, 1.663, 9.328], [10.071, 3.758, 10.304], [8.037, 5.401, 11.742], [8.115, 9.749, 9.799], [7.353, 10.478, 12.287], [6.245, 4.651, 9.911], [5.593, 9.3, 10.491], [5.848, 6.997, 8.884], [1.526, 3.075, 6.988], [8.261, 9.441, 5.257], [9.21, 2.473, 10.676], [1.726, 1.472, 6.923], [9.852, 7.065, 11.693], [10.032, 7.043, 10.069], [8.939, 3.014, 5.903], [4.393, 4.19, 6.93], [9.164, 0.213, 7.38], [5.529, 4.785, 5.872], [4.071, 0.837, 10.289], [5.599, 0.946, 6.086], [9.341, 0.075, 5.763], [0.892, 9.996, 12.448], [7.541, 5.536, 7.442], [2.897, 3.779, 6.325], [4.518, 1.987, 12.718], [0.413, 10.182, 5.501], [8.28, 0.438, 8.701], [5.357, 3.183, 14.806], [4.138, 5.215, 8.163], [7.196, 8.347, 5.889], [0.385, 5.925, 9.237], [7.309, 7.921, 11.677], [1.069, 0.324, 9.957], [0.913, 0.792, 11.485], [1.489, 9.375, 9.341], [3.562, 4.502, 13.003], [1.435, 9.415, 7.741], [3.192, 10.084, 5.853], [8.231, 4.339, 5.2], [10.021, 1.581, 11.778], [5.116, 2.912, 7.626], [6.744, 0.899, 8.416], [8.538, 6.886, 9.477], [7.1, 5.345, 5.882], [7.702, 2.66, 6.927], [7.386, 6.855, 8.385], [2.984, 8.996, 9.875], [7.171, 6.848, 5.202], [0.868, 4.465, 9.692], [5.07, 5.677, 9.419], [3.655, 1.919, 11.346], [7.764, 2.882, 11.231], [4.352, 9.876, 9.671], [8.359, 6.864, 12.351], [7.127, 9.465, 11.114], [1.708, 10.411, 6.484], [7.702, 8.119, 7.419], [9.097, 1.572, 5.112], [4.82, 3.455, 13.318], [3.864, 3.369, 10.65], [4.488, 10.1, 8.082], [6.295, 1.896, 7.224], [0.336, 8.384, 9.78], [2.116, 1.793, 11.82], [5.653, 8.899, 5.907], [4.717, 10.113, 6.472], [10.487, 3.394, 6.414], [1.768, 4.786, 11.005], [3.301, 4.702, 11.388], [4.142, 5.952, 10.747], [4.446, 6.054, 24.611], [0.423, 5.943, 20.929], [5.782, 5.365, 19.068], [5.885, 9.557, 23.085], [0.237, 8.652, 16.731], [7.256, 3.998, 19.6], [2.743, 6.377, 20.184], [4.818, 0.146, 19.524], [4.356, 7.64, 20.547], [2.246, 0.187, 14.421], [3.232, 9.224, 19.743], [5.542, 6.003, 20.981], [2.005, 6.056, 24.56], [0.635, 2.556, 23.079], [9.697, 9.556, 24.611], [4.77, 0.807, 22.793], [5.627, 5.544, 15.536], [1.556, 10.143, 19.375], [5.474, 9.379, 20.906], [10.019, 7.806, 22.797], [3.287, 0.26, 16.165], [4.772, 7.805, 22.798], [0.873, 6.094, 18.566], [10.021, 4.307, 22.795], [7.791, 6.606, 15.963], [2.005, 2.556, 24.553], [0.607, 1.407, 18.461], [8.551, 4.305, 24.188], [5.888, 2.556, 23.09], [8.826, 4.524, 20.763], [9.697, 6.056, 24.611], [9.542, 8.147, 20.477], [4.823, 9.799, 15.101], [4.771, 4.305, 22.797], [2.046, 0.804, 22.598], [2.551, 8.37, 13.436], [0.636, 6.057, 23.085], [2.005, 9.56, 24.558], [3.298, 4.304, 24.186], [7.256, 2.559, 24.567], [7.299, 4.302, 22.604], [9.615, 2.519, 16.629], [2.744, 3.067, 18.294], [8.368, 3.892, 17.743], [7.298, 0.811, 22.604], [4.222, 4.203, 18.646], [7.298, 7.806, 22.603], [4.446, 9.555, 24.609], [3.299, 0.804, 24.183], [9.17, 2.532, 21.173], [5.885, 6.055, 23.087], [8.486, 6.509, 20.409], [3.3, 7.804, 24.187], [7.255, 9.559, 24.558], [3.121, 1.261, 19.3], [2.048, 4.308, 22.599], [8.578, 1.481, 18.532], [8.55, 7.805, 24.187], [9.699, 2.554, 24.608], [10.019, 0.805, 22.793], [2.018, 9.75, 17.237], [3.233, 2.085, 16.591], [4.446, 2.553, 24.612], [8.376, 9.66, 20.38], [1.74, 4.07, 19.813], [8.022, 1.084, 20.578], [7.256, 6.057, 24.56], [7.092, 10.53, 15.994], [0.384, 9.065, 14.635], [2.048, 7.806, 22.603], [0.636, 9.556, 23.083], [8.551, 0.805, 24.188], [8.751, 0.74, 14.284], [7.356, 5.743, 17.698], [4.903, 7.436, 13.732], [1.579, 9.45, 13.773], [7.706, 4.294, 15.356], [5.974, 4.239, 12.532], [1.613, 4.345, 16.97], [0.128, 8.684, 18.749], [0.727, 5.563, 17.062], [8.95, 8.002, 16.517], [6.227, 3.443, 17.083], [0.6, 9.548, 20.999], [9.866, 10.588, 16.747], [6.266, 8.114, 16.101], [5.088, 10.082, 17.469], [6.118, 1.457, 20.151], [8.097, 6.902, 13.922], [9.721, 4.156, 19.067], [1.522, 5.557, 19.918], [6.216, 4.142, 15.74], [1.167, 6.813, 16.296], [9.752, 5.311, 16.692], [5.943, 9.615, 16.189], [9.815, 1.353, 17.606], [5.079, 7.217, 18.805]]}, "run_times": ["melt and quench of 2 cells with the learned potential PET-MAD, 64 runs (169 atoms): 2,009 to 7,471 s each on 4 vCPUs (AMD EPYC, Intel Xeon).", "r²SCAN relaxation, 128 runs (169 atoms): 152 to 1,384 s each on 16 vCPUs (AMD EPYC, Intel Xeon).", "HSE06 single point, 4 runs (169 atoms): 619 to 763 s each on 16 vCPUs (AMD EPYC)."]}